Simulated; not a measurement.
{"property": "adsorption energy beyond DFT", "adsorbate": "Hacac", "adsorbate_name": "acetylacetone (enol)", "adsorbate_formula": "C5H8O2", "surface": "Ru(0001), with a quarter layer of O in hcp hollows (2×2)", "series": ["Adsorption of the β-diketones on Ru(0001), with a quarter layer of O in hcp hollows (2×2), changing the end groups", "Adsorption of Hacac on metals with adsorbed O, changing the metal, with its usual cover of O", "Adsorption of Hacac on the metals, nitrides and oxides that meet in selective deposition, changing the surface", "Adsorption of Hacac on Ru(0001), changing how the surface is ended"], "definition": "The energy of the slab with one adsorbate, less those of the relaxed clean slab and the free adsorbate, so that a negative one means binding. It has no zero-point, thermal or spin–orbit term.", "slab": "The slab was cut from the bulk crystal, with 4 atomic layers. The lowest 2 are held at the bulk's places. Its cell has 64 Ru and 4 O, and one adsorbate on one side, which is 0.99 per nm².", "structures": "A value beyond DFT is from single points on r²SCAN+rVV10's lattice and structures, and not at its own minimum. The structure with the adsorbate is the lowest found in which it stays whole, from poses that learned potentials proposed. 1 of its O is bonded to 1 Ru of the surface. It donates 1 hydrogen bond.", "methods": {"RPA": "Exact exchange and the RPA's correlation on PBEsol's orbitals, with PAW, cutoffs of 570 eV for the orbitals and 200 eV for the response, and the DFT code's own corrections for that cutoff and for the mesh. It takes the whole slab, without spin, in a cell 26 Å high, with a shifted 2×2 mesh, and the free adsorbate in a box. The slab has Fermi–Dirac smearing of 0.1 eV.", "the functionals": "Plane-wave PAW DFT, with a dipole correction and Gaussian smearing of 0.2 eV, extrapolated to none. r²SCAN+rVV10 relaxed the slabs at a cutoff of 570 eV with a shifted 2×2 mesh, and their energies are single points with a shifted 3×3 mesh. rev-vdW-DF2 and vdW-DF2 each relaxed the lowest structure and its references again, with no search of its own (so a looser form may be lower in it) and with the slab scaled to its own lattice, at 510 eV (570 for vdW-DF2). The free adsorbate is in a box, at Γ with 0.01 eV of smearing, relaxed from a conformer that the learned potential OrbMol chose. The DFT code's cutoffs are the middle of a smooth edge, and its single points have its search for lower electronic states. The slab's runs have no spin."}, "known_errors": {"beyond DFT": "This sort of face and adsorbate is unchecked against measurements. Against 16 measured energies of NH₃ and small organic molecules on Cu, Ag, Au and Pt, RPA erred by 0.12 eV (18%) on average, and missed our marks for changes between like cases; r²SCAN+rVV10 erred by 0.22 eV (31%) in the same cases. In tests of convergence alone, a finer mesh or a higher response cutoff moved the RPA by 0.01 eV (1%) on average.", "the functionals": "This sort of face wasn't checked against measurements. On others r²SCAN+rVV10 mostly bound small adsorbates too strongly, with mean errors of 23% for atoms, radicals and CO on bare metals, 31% for other molecules there and 41% on bare conducting compounds. Against the RPA on its own structures, on Cu, Ru, Mo and TiN, r²SCAN+rVV10 bound molecules more strongly by 0.42 eV on average (44%, in 38 cases), and atoms and radicals by 0.45 eV (12%, in 17). rev-vdW-DF2 did so by 21% and 13%. In 70 random cases, two searches that were at least as thorough as this one differed by over 0.05 eV in five (by up to 1.2 eV, or about 50%), and in a sixth only one of them found a minimum with the molecule whole. So a lower structure is missed in a few per cent or more. In 25 cases, 1.3 to 2 times the area moved the energy by 0.02 eV on average (1%), and 0.19 at most. On ten metallic faces two more held layers moved CO's and O's energies by 0.06 eV on average (2%), and by 0.13 at most."}, "adsorption_energy_eV": {"RPA": -1.02, "r²SCAN+rVV10": -1.3, "rev-vdW-DF2": -1.06, "vdW-DF2": -0.94}, "agreement": "All the methods agree on the sign.", "structure": {"about": "In Å, from the slab's nearest atom, with z along the outward normal.", "cell_ang": [[10.788, 0.0, 0.0], [-5.394, 9.343, 0.0], [0.0, 0.0, 28.0]], "adsorbate": ["C 4.32 2.34 2.11", "C 2.87 2.01 2.06", "O 2.34 1.56 1.00", "C 2.09 2.22 3.22", "C 0.75 1.95 3.32", "C -0.05 2.26 4.54", "O 0.03 1.39 2.37", "H 4.64 2.60 3.12", "H 4.54 3.18 1.44", "H 4.90 1.49 1.74", "H 2.58 2.64 4.09", "H -0.52 1.34 4.91", "H 0.56 2.70 5.32", "H -0.85 2.94 4.27", "H 0.59 1.18 1.60"], "nearest_atoms_of_the_slab": ["O 0.00 0.00 0.00", "Ru 2.67 1.56 -1.15", "O 5.38 -0.01 0.01", "Ru 4.11 3.85 -1.14", "O 2.68 4.66 0.01", "Ru -0.04 1.65 -1.15", "Ru 5.39 1.64 -1.14", "Ru 1.24 3.86 -1.14", "Ru 1.41 -0.84 -1.14", "Ru 6.64 3.85 -1.13", "Ru 3.95 -0.84 -1.13"]}, "run_times": ["the RPA on PBEsol's orbitals, in the DFT code, 2 runs (68 to 83 atoms): 215 to 218 s each on one H200.", "the RPA on PBEsol's orbitals, for the free adsorbate, in the DFT code (15 atoms): 66 s on one H100."]}